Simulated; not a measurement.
{"formula": "FePd2Pt", "space_group": "P4/mmm", "property": "magnetic moments under pressure", "method": {"name": "r²SCAN, from cells of slightly less and more volume with the shape and atoms relaxed, at 0 K", "program": "dft", "known_error": "In our tests of r²SCAN on three strongly magnetic metals, the net moment's fall with pressure was within 12% of the measured one in two of them, but three times too small in YFe₂, and in 29 crystals whose d ln m/d ln V was 1 or more, another meta-GGA found no magnetic order in half, and typically differed by a factor of two in the rest."}, "notes": ["The values leave out spin–orbit coupling.", "The remaining notes are on the crystal's structure and ground state.", "r²SCAN puts the magnetic metals Cr, Fe and Co too low in energy beside many of their compounds, so one that has been made can seem unstable, most of all where that element is among its competing phases.", "r²SCAN can give a metal moments that are too large, or that the real one lacks, and can choose the wrong order."], "values": {"log_moment_slope_with_log_volume": 0.27, "hydrostatic_bulk_modulus_GPa": 206}, "structure": {"cell": {"a": 3.849, "c": 3.91}, "sites": [["Fe", "1a", 0, 0, 0], ["Pd", "2e", 0, 0.5, 0.5], ["Pt", "1c", 0.5, 0.5, 0]], "relaxed_in": "r²SCAN", "starting_structure": "a calculated one from the Alexandria database"}, "ground_state": {"method": "r²SCAN", "program": "dft", "energy_above_hull_meV_per_atom": 3, "magnetic_order": "ferromagnetic"}, "notes_on_the_results": {"notes": ["With 2% less and more volume (steps of 0.02 in ln V), and the shape and atoms relaxed, in the same magnetic order, the pressure changes by +4.33 and −3.91 GPa, which is a bulk modulus of 206 GPa. Each 1% of volume changes a by 0.33% and c by 0.34%.", "The integral of the spin density's size, which is 1.25 μB per atom, changes by −0.56% when squeezed and by +0.52% when stretched, so d ln m/d ln V is 0.27. The net moment changes by −0.020 and +0.018 μB per formula unit."]}, "run_times": {"this_property": ["r²SCAN relaxation in a fixed cell, 7 runs (4 atoms, 3,456 k-points, spin-polarised, 1 step): 12 to 16 s each on 16 vCPUs (AMD EPYC), summing to 94 s."]}}